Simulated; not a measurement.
{"formula": "UFeGa", "space_group": "P-62m", "property": "plasma frequency and Fermi velocity", "method": {"name": "r²SCAN", "program": "The DFT code and BoltzTraP2 26.3.1", "known_error": "In our tests on 28 metals, its plasma frequencies missed the measured ones by 13% in the median and were mostly too high, most of all in the magnets Fe and FeSn, at 1.7 and 2.6 times the measured."}, "notes": ["BoltzTraP2 interpolated the bands from 976 irreducible k-points. The sums over the Fermi surface are at 300 K, without spin–orbit coupling. The plasma frequency is Drude's, unscreened. All electrons are taken to have one mean free path λ, which isn't calculated. Correlations that make electrons heavier are left out.", "In reality an actinide's 5f bands are much changed by spin–orbit coupling and by correlation, which are left out, so these figures are only a rough guide wherever those bands reach the Fermi level.", "These are the figures of the magnetic order that is given, and can change much with that order.", "The remaining notes are on the crystal's structure and ground state.", "A real form can lie above another if it is made at high pressure or temperature. DFT can also misrank two forms, as r²SCAN puts rutile above anatase, and hcp Co above bcc.", "r²SCAN puts the magnetic metals Cr, Fe and Co too low in energy beside many of their compounds, so one that has been made can seem unstable, most of all where that element is among its competing phases.", "A partly filled 5f shell has several states in r²SCAN, and a calculation can end in one that is up to 0.1 eV per atom above the lowest, with another gap and another ranking of the magnetic orders. In our tests, r²SCAN's volumes for metals with moments on uranium ran from 4% too small to 7% too large.", "DFT can miss strong correlation in the 5f bands of uranium, so the real states at the Fermi level may be quite different.", "r²SCAN can give a metal moments that are too large, or that the real one lacks, and can choose the wrong order."], "caution": "The crystal's structure or ground state is in some doubt; see the notes after the results.", "values": {"plasma_frequency_eV": 3.08, "rms_fermi_velocity_1e5_m_per_s": 2.3, "resistivity_times_mean_free_path_1e-16_ohm_m2": 14.6, "lowest_plasma_frequency_eV": 2.71, "highest_plasma_frequency_eV": 3.71, "resistivity_times_mean_free_path_along_best_axis_1e-16_ohm_m2": 11.1, "resistivity_times_mean_free_path_along_worst_axis_1e-16_ohm_m2": 17.4, "spin_polarisation_of_current_percent": -46}, "structure": {"cell": {"a": 6.574, "c": 4.136}, "sites": [["U", "3f", 0.4301, 0, 0], ["Fe", "1a", 0, 0, 0], ["Fe", "2d", "1/3", "2/3", 0.5], ["Ga", "3g", 0.7661, 0, 0.5]], "relaxed_in": "r²SCAN", "starting_structure": "a calculated one from the Materials Project"}, "ground_state": {"method": "r²SCAN", "program": "dft", "energy_above_hull_meV_per_atom": 132, "magnetic_order": "ferrimagnetic"}, "notes_on_the_results": {"notes": ["The plasma frequency is 2.71 eV in the ab plane and 3.71 along c, with a root mean square of 3.08.", "The resistivity times λ is 17.4 × 10⁻¹⁶ Ω m² in the ab plane and 11.1 along c, with a harmonic mean of 14.6.", "The mean plasma frequency is 1.60 eV for the majority spin and 2.64 eV for the minority spin, which add in squares. In these sums the two spins have 0.86 and 0.32 states per eV and atom, with root-mean-square velocities of 1.39 and 3.77 × 10⁵ m/s. With one relaxation time, the current's spin polarisation is 46%, in favour of the minority spin.", "The remaining notes are on the crystal's structure and ground state.", "The crystal lies 132 meV per atom above another structure of this formula, one from Alexandria in space group C2/m.", "The ground state's moments on uranium are the spins alone, without the orbital moments that spin–orbit coupling brings. The real moments on uranium, and their order, may be quite different, and in many such metals they vanish.", "In its magnetic order, a distortion strains the crystal by up to 0.5% and shifts atoms by up to 0.06 Å, which is averaged out in the structure that is given."]}, "run_times": {"this_property": ["r²SCAN single point with band energies, 6 runs (9 atoms, 576 k-points, spin-polarised): from 3.4 min (bands at 320 k-points) to 4.8 min (bands at 136 k-points) on 16 vCPUs (AMD EPYC), summing to 24 min.", "BoltzTraP2, band interpolation and Boltzmann transport, 3 runs (9 atoms): from 8 s (16 bands, 136 irreducible k-points) to 15 s (17 bands, 976 irreducible k-points) on 4 vCPUs (AMD EPYC), summing to 33 s.", "Together these used 6.4 vCPU-hours."]}}